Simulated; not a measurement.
{"material": "amorphous Al₀.₆Nd₀.₄O₁.₀₉N₀.₂₇ on GaN", "family": "amorphous insulators on GaN and silicon carbide", "design": {"channel": "GaN", "host": "Al", "guest": "Nd", "share": 0.4, "nitrogen": 0.2}, "what": "one cell of amorphous Al₀.₆Nd₀.₄O₁.₀₉N₀.₂₇", "formula": "Al28Nd19N13O51", "method": "Quenched from the melt with the learned potential PET-MAD, which also gave the vibrations, and relaxed with its cell in r²SCAN (our DFT code). The gap with vibrations is from one snapshot, so its difference from the gap at rest is noisy. A gap is at Γ. It passes over one filled level for every 20 anions, and up to as many empty ones that are spread over fewer than ten atoms. The optical permittivity is from r²SCAN in VASP.", "check_against_measurements": {"summary": "Barriers for holes were compared with 18 photoemission values from three groups, mostly of simple oxides on GaN. A change of insulator within one group's values was 0.63 eV off, against 1.03 eV for predicting no change, but among the metal oxides alone it was hardly better than predicting no change. Barriers for electrons failed the same check (1.6 eV off, no better than no change), and oxynitrides, the interface's own dipole and the other properties are unchecked.", "properties": {"barrier for holes": {"bar": "missed, with an error in a change of 0.63 eV, where 0.5 was allowed and predicting no change gives 1.03", "least_change_taken_as_resolved": "0.65 eV"}}, "failed": {"barrier for electrons": "an error in a change of 1.63 eV, against a bar of 0.50 and 1.60 for predicting no change"}}, "known_limit": "Against 12 measured cases on GaN and SiC, ten of this method's conduction edges were within about 0.8 eV, as often high as low. MgO's was about 3 eV too low, and that of an oxide of Al and Ti 1.5 eV too high. So a change in the barrier for electrons between insulators was no better than predicting none. Where our DFT code holds a lanthanide's 4f shell in the core, it uses pslibrary's PAW files with an added f projector. That projector was set by agreement with VASP, so a repeat in VASP isn't wholly independent.", "caveats": ["The learned potential treated Nd as La. DFT has Nd with its 4f shell in the core, so the edges leave out any 4f levels.", "By our own rule, a cell is partly crystallised if its cations' strongest Bragg peak is over half a perfect crystal's. Glassy ones have 0.15 to 0.4 of it, and some lie between.", "The hybrid's gaps of these glasses can miss those of real films by about 2 eV either way. Silica's is 9.9 eV against a measured 8.9 (Afanas'ev and Stesmans, 2000), and MgO's barriers on GaN are 2.3 eV for holes and 0.1 for electrons, against a measured 1.2 and 2.8 (Supardan and colleagues, 2019)."], "quench_ps": 14.1, "partly_crystallised": false, "density_g_cm3": 4.872, "optical_permittivity_zz": 3.719, "gap_ev": {"r2scan": 3.475, "hse06": 4.27, "dielectric_dependent_pbe0": 5.146, "dielectric_dependent_pbe0_with_vibrations": 4.907}, "cations": {"Al": {"anions_around": 4.107, "median_bond_angstrom": 1.805}, "Nd": {"anions_around": 6.579, "median_bond_angstrom": 2.476}}, "largest_force_left_ev_angstrom": 0.044, "structure_from_learned_potential": {"lattice_angstrom": [[11.673, 0.0, 0.0], [0.0, 11.673, 0.0], [0.0, 0.0, 11.673]], "sites_fractional": [["Al", 0.4904, 0.4857, 0.1351], ["N", 0.4445, 0.8938, 0.628], ["N", 0.8389, 0.1021, 0.6927], ["Nd", 0.5854, 0.1302, 0.9724], ["Al", 0.9853, 0.1576, 0.6465], ["Nd", 0.2441, 0.5482, 0.7227], ["Nd", 0.8475, 0.9402, 0.5912], ["N", 0.7647, 0.7807, 0.1651], ["O", 0.0672, 0.1348, 0.0672], ["O", 0.9527, 0.3799, 0.0058], ["Nd", 0.1456, 0.7811, 0.1394], ["N", 0.4383, 0.5112, 0.2782], ["Al", 0.5084, 0.5366, 0.7396], ["O", 0.5648, 0.0633, 0.7766], ["Al", 0.3515, 0.8044, 0.7234], ["O", 0.5169, 0.2024, 0.5302], ["O", 0.3458, 0.7716, 0.1436], ["O", 0.12, 0.5126, 0.5469], ["O", 0.7954, 0.3984, 0.7394], ["Nd", 0.3898, 0.3411, 0.9016], ["Nd", 0.9953, 0.3824, 0.8115], ["O", 0.2738, 0.3466, 0.186], ["O", 0.6378, 0.5865, 0.6685], ["O", 0.7626, 0.0106, 0.1835], ["O", 0.3563, 0.527, 0.0623], ["O", 0.0009, 0.7306, 0.0067], ["Al", 0.7441, 0.4823, 0.6292], ["O", 0.6471, 0.2018, 0.3135], ["Al", 0.2875, 0.501, 0.214], ["O", 0.3917, 0.8916, 0.8475], ["Nd", 0.8238, 0.3675, 0.3785], ["N", 0.9972, 0.2764, 0.536], ["O", 0.776, 0.2002, 0.9549], ["Nd", 0.9115, 0.0573, 0.8929], ["Al", 0.5098, 0.8726, 0.4845], ["Al", 0.6886, 0.9005, 0.0952], ["Nd", 0.4507, 0.3993, 0.4705], ["Al", 0.4659, 0.6449, 0.3579], ["Al", 0.1007, 0.3781, 0.4704], ["O", 0.9919, 0.7266, 0.5251], ["N", 0.1534, 0.8582, 0.3787], ["O", 0.9974, 0.6827, 0.2872], ["N", 0.4014, 0.1773, 0.304], ["Al", 0.0805, 0.5545, 0.2846], ["O", 0.2142, 0.7641, 0.6831], ["O", 0.9943, 0.9303, 0.1855], ["Al", 0.5321, 0.1423, 0.3878], ["Al", 0.6626, 0.5507, 0.9552], ["O", 0.5635, 0.2715, 0.8482], ["O", 0.274, 0.0688, 0.4825], ["O", 0.5049, 0.3416, 0.1006], ["Al", 0.2111, 0.5419, 0.9957], ["Al", 0.5698, 0.728, 0.6608], ["O", 0.6274, 0.8177, 0.7747], ["Al", 0.9963, 0.1545, 0.4303], ["O", 0.0391, 0.1894, 0.786], ["N", 0.1171, 0.127, 0.324], ["Al", 0.3959, 0.254, 0.1681], ["N", 0.0212, 0.4201, 0.3351], ["O", 0.5382, 0.5157, 0.8844], ["O", 0.5418, 0.923, 0.0871], ["O", 0.8559, 0.5413, 0.5443], ["Nd", 0.2251, 0.069, 0.9426], ["Al", 0.1453, 0.9986, 0.4448], ["O", 0.7489, 0.6685, 0.9215], ["Nd", 0.2489, 0.7145, 0.4831], ["O", 0.0833, 0.9517, 0.8838], ["Nd", 0.0544, 0.7711, 0.8217], ["O", 0.8685, 0.8477, 0.7726], ["Al", 0.5215, 0.9258, 0.7665], ["Al", 0.2619, 0.1857, 0.3789], ["N", 0.1966, 0.4393, 0.8784], ["Nd", 0.6804, 0.2325, 0.6939], ["Nd", 0.4001, 0.943, 0.2318], ["O", 0.4288, 0.5943, 0.4962], ["O", 0.0189, 0.5809, 0.7361], ["Al", 0.8574, 0.8933, 0.2295], ["O", 0.8293, 0.27, 0.1787], ["Al", 0.0947, 0.0441, 0.1873], ["Al", 0.994, 0.5888, 0.5888], ["O", 0.4181, 0.4275, 0.6898], ["Al", 0.0134, 0.7962, 0.3907], ["N", 0.4347, 0.6735, 0.7363], ["Al", 0.677, 0.6559, 0.1983], ["O", 0.5869, 0.5988, 0.0886], ["O", 0.5385, 0.9915, 0.4002], ["O", 0.7398, 0.9262, 0.9553], ["O", 0.7747, 0.5539, 0.2604], ["Al", 0.7537, 0.8069, 0.8612], ["O", 0.8626, 0.1492, 0.3679], ["O", 0.2337, 0.6795, 0.9297], ["Nd", 0.9028, 0.5927, 0.0818], ["O", 0.6026, 0.6901, 0.3217], ["O", 0.6728, 0.3959, 0.5277], ["O", 0.6328, 0.7907, 0.5349], ["N", 0.0233, 0.0354, 0.5397], ["Nd", 0.7756, 0.6855, 0.4205], ["O", 0.221, 0.975, 0.1372], ["N", 0.1292, 0.5375, 0.1317], ["Al", 0.8145, 0.32, 0.0364], ["O", 0.4164, 0.7928, 0.3891], ["O", 0.2217, 0.5856, 0.3301], ["Al", 0.7704, 0.1477, 0.2509], ["O", 0.7472, 0.4514, 0.0192], ["O", 0.3867, 0.1628, 0.0449], ["O", 0.3136, 0.1806, 0.8054], ["Nd", 0.4274, 0.7259, 0.9802], ["O", 0.2445, 0.3182, 0.4551], ["Nd", 0.3815, 0.1121, 0.6436], ["Nd", 0.0741, 0.317, 0.1562], ["O", 0.8749, 0.8643, 0.379]]}, "structure_after_r2scan": {"lattice_angstrom": [[11.627, -0.143, -0.085], [-0.143, 11.736, 0.01], [-0.085, 0.01, 11.227]], "sites_fractional": [["Al", 0.4785, 0.4908, 0.1409], ["N", 0.4575, 0.865, 0.6083], ["N", 0.8432, 0.1029, 0.7065], ["Nd", 0.5666, 0.1088, 0.9518], ["Al", 0.9958, 0.1431, 0.6671], ["Nd", 0.2413, 0.555, 0.7272], ["Nd", 0.8366, 0.939, 0.6012], ["N", 0.7486, 0.7948, 0.1956], ["O", 0.0432, 0.1391, 0.0754], ["O", 0.9449, 0.3632, 0.9826], ["Nd", 0.1298, 0.8091, 0.0949], ["N", 0.4295, 0.5082, 0.2929], ["Al", 0.5021, 0.5342, 0.7409], ["O", 0.5884, 0.041, 0.7546], ["Al", 0.3579, 0.7987, 0.7182], ["O", 0.5225, 0.2091, 0.5282], ["O", 0.326, 0.7949, 0.1241], ["O", 0.1159, 0.5207, 0.5573], ["O", 0.8023, 0.3933, 0.7369], ["Nd", 0.3841, 0.3338, 0.8911], ["Nd", 0.0084, 0.3682, 0.7883], ["O", 0.2602, 0.3465, 0.183], ["O", 0.6366, 0.5758, 0.6743], ["O", 0.7717, 0.0201, 0.1908], ["O", 0.3434, 0.5409, 0.0751], ["O", 0.9834, 0.7299, 0.9795], ["Al", 0.7444, 0.4811, 0.6278], ["O", 0.6455, 0.2115, 0.303], ["Al", 0.2779, 0.498, 0.2263], ["O", 0.4129, 0.8884, 0.8391], ["Nd", 0.8116, 0.3884, 0.3583], ["N", 0.0215, 0.2747, 0.5717], ["O", 0.7532, 0.183, 0.9566], ["Nd", 0.8963, 0.0478, 0.9076], ["Al", 0.5316, 0.871, 0.4641], ["Al", 0.681, 0.9103, 0.112], ["Nd", 0.4543, 0.3981, 0.4826], ["Al", 0.4958, 0.6357, 0.3619], ["Al", 0.1033, 0.3835, 0.4813], ["O", 0.982, 0.7437, 0.5609], ["N", 0.1678, 0.8718, 0.3997], ["O", 0.9991, 0.6894, 0.3276], ["N", 0.3952, 0.1818, 0.3031], ["Al", 0.0662, 0.5609, 0.2887], ["O", 0.2204, 0.7608, 0.6678], ["O", 0.9944, 0.9318, 0.1879], ["Al", 0.5312, 0.1501, 0.381], ["Al", 0.6513, 0.5407, 0.9556], ["O", 0.5352, 0.2443, 0.8058], ["O", 0.2775, 0.0885, 0.5024], ["O", 0.4874, 0.3517, 0.0942], ["Al", 0.2022, 0.5396, 0.9971], ["Al", 0.5611, 0.71, 0.6294], ["O", 0.6423, 0.7976, 0.7551], ["Al", 0.9955, 0.1657, 0.4479], ["O", 0.045, 0.1652, 0.8162], ["N", 0.1137, 0.1358, 0.3382], ["Al", 0.385, 0.2576, 0.1628], ["N", 0.0148, 0.4189, 0.3446], ["O", 0.5255, 0.4965, 0.8875], ["O", 0.5391, 0.9508, 0.097], ["O", 0.8548, 0.5451, 0.5392], ["Nd", 0.1978, 0.0931, 0.9437], ["Al", 0.1507, 0.0123, 0.4627], ["O", 0.742, 0.6595, 0.9291], ["Nd", 0.2746, 0.7254, 0.4638], ["O", 0.1057, 0.9255, 0.9182], ["Nd", 0.0537, 0.7777, 0.7978], ["O", 0.8718, 0.8595, 0.787], ["Al", 0.5414, 0.9035, 0.749], ["Al", 0.2619, 0.1976, 0.3882], ["N", 0.1954, 0.4307, 0.8797], ["Nd", 0.6911, 0.2311, 0.6842], ["Nd", 0.3884, 0.9532, 0.2264], ["O", 0.4743, 0.6177, 0.5155], ["O", 0.0108, 0.579, 0.752], ["Al", 0.8588, 0.9026, 0.2419], ["O", 0.8335, 0.2762, 0.1747], ["Al", 0.0878, 0.0534, 0.1979], ["Al", 0.9902, 0.5949, 0.5978], ["O", 0.4034, 0.4329, 0.6819], ["Al", 0.0255, 0.8111, 0.4202], ["N", 0.4305, 0.6674, 0.7492], ["Al", 0.6977, 0.6473, 0.1867], ["O", 0.5815, 0.5986, 0.0897], ["O", 0.5408, 0.0001, 0.3918], ["O", 0.7269, 0.9147, 0.9619], ["O", 0.8162, 0.5572, 0.2169], ["Al", 0.7542, 0.7973, 0.8659], ["O", 0.8601, 0.1759, 0.3828], ["O", 0.2228, 0.6736, 0.9183], ["Nd", 0.9123, 0.5638, 0.0303], ["O", 0.6378, 0.6202, 0.3273], ["O", 0.6752, 0.3911, 0.5223], ["O", 0.6552, 0.7936, 0.516], ["N", 0.0208, 0.0332, 0.5515], ["Nd", 0.8006, 0.6952, 0.4101], ["O", 0.2144, 0.9987, 0.1416], ["N", 0.1068, 0.5362, 0.1284], ["Al", 0.8055, 0.3096, 0.0225], ["O", 0.4492, 0.7836, 0.3581], ["O", 0.2126, 0.5847, 0.3353], ["Al", 0.7733, 0.1575, 0.2551], ["O", 0.7363, 0.4368, 0.0076], ["O", 0.3805, 0.167, 0.0335], ["O", 0.3006, 0.1751, 0.7941], ["Nd", 0.4175, 0.7203, 0.9766], ["O", 0.2497, 0.3351, 0.4556], ["Nd", 0.4083, 0.107, 0.6581], ["Nd", 0.058, 0.3218, 0.1591], ["O", 0.8874, 0.8787, 0.395]]}, "run_times": ["r²SCAN and HSE06 on the channel's crystal in our DFT code (4 atoms): 11 s on 16 vCPUs (Intel Xeon).", "melt, quench and vibrations of the glass with PET-MAD, 6 runs (111 atoms): 2,066 to 3,667 s each on 4 vCPUs (AMD EPYC).", "r²SCAN relaxation of the glass in our DFT code, 6 runs (111 atoms): 195 to 579 s each on 16 vCPUs (AMD EPYC, Intel Xeon).", "levels of the glass in our DFT code, once with HSE06 and twice with dielectric-dependent PBE0, 6 runs (111 atoms): 138 to 622 s each on 16 vCPUs (AMD EPYC, Intel Xeon).", "melt and quench of the insulator on the channel with PET-MAD, 10 runs (294 atoms): 1,301 to 6,378 s each on 16 vCPUs (AMD EPYC).", "r²SCAN relaxation of the stack in our DFT code, 10 runs (384 atoms): 486 to 2,043 s each on 16 vCPUs (AMD EPYC, Intel Xeon)."]}